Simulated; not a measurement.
{"formula": "Mg4TeSe3", "space_group": "R3m", "property": "point defect", "of": {"defect": "Se vacancy", "site": ["Se", "3a", 0, 0, 0.5547]}, "method": {"name": "HSE06 supercell at one k-point, with the atoms held where r²SCAN+rVV10 left them after a search in PBEsol, and corrected for its size", "program": "VASP 6.6.1, with our DFT code for the band gap and the permittivities, and pydefect 0.10.1 for the correction", "known_error": "Seven anion vacancies' levels were 0.5 eV from measured ones on average."}, "notes": ["The remaining notes are on the crystal's structure and ground state.", "The gap in r²SCAN+rVV10 is typically 20 to 30% too narrow, by our tests.", "With spin–orbit coupling a gap in r²SCAN+rVV10 is usually too narrow, so it needn't be nearer the real one than the gap without."], "caution": "Some of these results are doubtful; see the notes after them.", "structure": {"cell": {"a": 4.278, "c": 42.023}, "sites": [["Mg", "3a", 0, 0, 0], ["Mg", "3a", 0, 0, 0.2403], ["Mg", "3a", 0, 0, 0.4936], ["Mg", "3a", 0, 0, 0.7467], ["Te", "3a", 0, 0, 0.3065], ["Se", "3a", 0, 0, 0.0611], ["Se", "3a", 0, 0, 0.5547], ["Se", "3a", 0, 0, 0.8078]], "relaxed_in": "r²SCAN+rVV10", "starting_structure": "a calculated one, made by putting other elements into a structure from the Materials Project or the Crystallography Open Database and relaxing it with the learned potential PET-OMat"}, "values": {"host_band_gap_eV": 2.46, "stable_charges": [2, 0], "further_charges_may_be_stable": true, "transition_levels": [{"charges": "+2/0", "above_valence_band_eV": 1.18, "below_conduction_band_eV": 1.27}]}, "ground_state": {"method": "r²SCAN+rVV10", "program": "our DFT code", "energy_above_hull_meV_per_atom": 37, "magnetic_order": "none"}, "notes_on_the_results": {"notes": ["Charges from +2 to −2 were calculated, in a supercell of 56 atoms whose images lie 11.3 Å apart. There, at one mean-value k-point, away from Γ, VASP relaxed 15 defect structures with PBEsol, and then, with r²SCAN+rVV10, the best at each charge that the defect held. A relaxation stops, often at its first step in the second functional, once it is predicted to gain under 4 meV more in the first or 8 meV in the second, and that gain is counted. One that runs out of steps may have up to 50 meV left. The size correction (after Kumagai and Oba) uses a static permittivity of 6.9. Of three sites it is on the one that is lowest at a charge of +2, by 0.28 and 0.41 eV in PBEsol. Its other charges were started only there, and on another site its levels may differ.", "VASP then ran HSE06 on four of the defect's structures and on the perfect cell, with the atoms held. Those are the states that were stable in r²SCAN or might become so, and the hybrid hasn't tested any other charge. The valence-band top is the perfect cell's highest level, moved by r²SCAN's step from its k-point to the true top, and the gap of 2.5 eV is HSE06's by our DFT code. These values leave out spin–orbit coupling, which narrows the ground state's gap by 0.27 eV.", "As the Fermi level rises through the gap, the defect's charge goes from +2 to 0. (+2/0) lies 1.18 eV above the valence-band top and 1.27 eV below the conduction-band bottom. It takes more than one electron at once (negative U), and there the charge +1 lies 0.18 eV higher. No negative state was found to be stable in the gap (though the crossing (0/−1) lies only 0.14 eV inside the conduction band).", "Counting from the valence-band top, the study from r²SCAN+rVV10's energies, in the same gap, has (+2/0) at 1.07 eV.", "At a charge of +2, its 4 nearest Mg (at first 2.57 to 2.60 Å away) move about 0.8 Å outwards. At a charge of 0, its 4 nearest Mg (at first 2.57 to 2.60 Å away) move about 0.3 Å inwards.", "The study in r²SCAN has these doubts, which the hybrid hasn't tested. With the Fermi level at the conduction-band bottom, Te on Se's site and a distant vacancy of Te together cost 0.6 eV less, so there this vacancy may turn into such a pair.", "HSE06 often makes so wide a gap too narrow, by a few tenths of an eV or, in the widest, by over 2 eV, so levels may lie further from one edge or both than is given, and one just inside the true gap may be missed."]}, "run_times": {"this_property": ["Our DFT code, r²SCAN single point, 2 runs (8 atoms): 5 s (49 k-points) and 6 s (196 k-points) on 4 vCPUs (AMD EPYC 9R45).", "Our DFT code, r²SCAN single point with band energies, 3 runs (8 atoms): from 6 s (49 k-points, bands at 8 k-points) to 15 s (49 k-points, bands at 41 k-points) on 4 vCPUs, summing to 30 s.", "Our DFT code, HSE06 single point with band energies (8 atoms, 49 k-points, bands at 1 k-point): 48 s on 16 vCPUs (Intel Xeon).", "Our DFT code, r²SCAN DFPT Γ-point phonons, permittivity and Born charges with their ground state (8 atoms, 100 k-points, further k-points of its own for the field's response): 5 s on one H100 GPU.", "pydefect, finite-size charge corrections, 19 runs: 2 to 3 s each on 4 vCPUs, summing to 47 s.", "Its runs, timed or not, include those on the perfect crystal, and the semilocal search for the defect's structures."]}}